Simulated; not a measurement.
{"material": "rutile TiO₂ with 2 Sc for Ti and 2 F for O in 8 formula units, in the lowest arrangement found, stress-free", "wanted": "its energy against competing phases", "series": ["rutile TiO₂ with 2 M for Ti and 2 F for O in 8 formula units, in the lowest arrangement found, stress-free: M changes", "rutile TiO₂ with 2 Sc for Ti in 8 formula units, made neutral, in the lowest arrangement found, stress-free: what makes it neutral changes", "rutile TiO₂ with n times 1 Sc for Ti and 1 F for O, in the lowest arrangement found, stress-free: the share changes"], "method": "Plane-wave PAW DFT in VASP 6.6.1 (a patched build, r10 and r13), at 0 K and without spin, in a neutral periodic cell, Ti₆Sc₂O₁₄F₂. It has a cutoff of 600 eV, mostly the GW potentials, a correction for Pulay stress, and 16 k-points, moved a quarter of a step off Γ. The learned potential PET-MAD relaxed all 96 distinct arrangements of the added and missing atoms. It then searched for distortions from 222 shaken starts, and PBEsol relaxed its lowest 6 minima and went on from the lowest. The arrangements had two searches, of which the second and longer favoured symmetric ones, and replaced the first only if PBEsol put it 3 meV per formula unit lower. As the cell repeats, its added Sc atoms form endless rows of sites under 4.7 Å apart. Each functional relaxed the atoms and the lattice itself, and went on downhill wherever a vibration at Γ was unstable, alone or with a strain, whose stiffness was taken from the learned potential. So only distortions with this cell's period were tried. Each other phase has its own search and relaxations, in a cell and on a k-mesh of its own. The α-PbO₂-type cell had no test of its vibrations in DFT. Since the functionals then had different forms of the α-PbO₂-type cell, PBEsol relaxed another functional's form too. That gave no minimum of this phase over 0.5 meV per formula unit below the one that each functional already had, which may be such a form itself. HSE06's energies are for the r²SCAN+rVV10 structures, as PBEsol's on a fine k-mesh plus the hybrid's change from it on a coarse one.", "definitions": "A formula unit is that of the undoped host, TiO₂, with its share of any added or missing atoms. Energies have no zero-point or thermal part, and no surfaces. A cell's framework is the bonds of the cations on Ti's sites, up to 1.3 times each one's mean length. The cell counts as its phase while it keeps most of the ideal framework's bonds, gains few others, and keeps roughly its shape, so it may be tilted, distorted, or rebuilt around a dopant. Coordinations are Hoppe's effective ones.", "known_errors": ["Against measurements, where the first method is judged by marks that were set beforehand.", "The enthalpy from undoped rutile to anatase, brookite and α-PbO₂-type TiO₂, in r²SCAN+rVV10, PBEsol, the LDA and HSE06: 3 changes are off by 169%, 287%, 240% and 305% of their mean size (mark 50%); the sign is right in 0, 0, 0 and 0 of 3 (mark 100%). That misses.", "Every method here puts undoped anatase, brookite and α-PbO₂-type TiO₂ below rutile, though all three are measured to lie above it.", "In four cases, finer k-meshes moved these energies by up to 1.5 meV per formula unit (6% of that difference), and HSE06's by up to 4 meV (1% of that one).", "A doped cell is one arrangement, and not an average over them. So the arrangement, and the cell's shape, can decide the sign of a change, and of a trend with the share.", "The learned potential slightly favours polar forms. Of the first 135 cells that were searched again from another seed, two ended lower, by 1 and 4 meV per formula unit. "], "the anatase phase's energy over the rutile one's, in meV per formula unit": {"r²SCAN+rVV10": 47.9, "PBEsol": -15.0, "LDA": 18.4, "HSE06": -40.5, "methods_agree_on_the_sign": "no"}, "the α-PbO₂-type phase's energy over the rutile one's, in meV per formula unit": {"r²SCAN+rVV10": -32.5, "PBEsol": -21.9, "LDA": -34.4, "HSE06": -9.2, "methods_agree_on_the_sign": "yes"}, "changes": {"from": "rutile TiO₂, stress-free", "the anatase phase's energy over the rutile one's, in meV per formula unit": {"r²SCAN+rVV10": 52.2, "PBEsol": 47.8, "LDA": 53.0, "HSE06": 50.8, "methods_agree_on_the_sign": "yes"}, "the α-PbO₂-type phase's energy over the rutile one's, in meV per formula unit": {"r²SCAN+rVV10": -5.9, "PBEsol": 0.5, "LDA": -5.9, "HSE06": -3.0, "methods_agree_on_the_sign": "too close to tell"}}, "each_phase_in_r²SCAN+rVV10": {"rutile": {"space_group": "P1", "a_b_c_A": [4.639, 4.642, 3.027], "volume_per_formula_unit_A3": 32.6, "mean_bond_A_and_coordination": {"Sc": [2.061, 5.9], "Ti": [1.94, 5.5]}, "framework's_bonds": {"ideal": 48, "lost": 0, "new": 0}, "largest_shift_from_an_ideal_site_A": 0.25, "HSE06_gap_eV": 3.9}, "anatase": {"space_group": "C2/m", "a_b_c_A": [3.85, 3.802, 9.838], "volume_per_formula_unit_A3": 35.99, "mean_bond_A_and_coordination": {"Sc": [2.069, 5.9], "Ti": [1.929, 5.6]}, "framework's_bonds": {"ideal": 48, "lost": 0, "new": 0}, "largest_shift_from_an_ideal_site_A": 0.3, "HSE06_gap_eV": 3.89}, "α-PbO₂-type": {"space_group": "P-1", "a_b_c_A": [4.611, 5.506, 5.002], "volume_per_formula_unit_A3": 31.73, "mean_bond_A_and_coordination": {"Ti": [1.929, 5.4], "Sc": [2.092, 5.9]}, "framework's_bonds": {"ideal": 48, "lost": 0, "new": 0}, "largest_shift_from_an_ideal_site_A": 0.3, "HSE06_gap_eV": 4.53}}, "run_times": ["a search with the learned potential PET-MAD, 3 runs (24 atoms): 98 to 174 s each on 16 vCPUs (AMD EPYC, Intel Xeon).", "a search with the learned potential PET-MAD, 3 runs (24 atoms): 135 to 148 s each on 32 vCPUs (Intel Xeon).", "PBEsol relaxation in VASP, 22 runs (24 atoms): 79 to 448 s each on 16 vCPUs (AMD EPYC, Intel Xeon).", "PBEsol forces on displaced atoms in VASP, 14 runs (24 atoms): 600 to 1,646 s each on 16 vCPUs (AMD EPYC, Intel Xeon).", "r²SCAN+rVV10 relaxation in VASP, 3 runs (24 atoms): 443 to 1,173 s each on 16 vCPUs (AMD EPYC, Intel Xeon).", "PBEsol permittivity and Born charges by perturbation theory in VASP, 3 runs (24 atoms): 918 to 1,259 s each on 16 vCPUs (AMD EPYC, Intel Xeon).", "r²SCAN+rVV10 forces on displaced atoms in VASP, 11 runs (24 atoms): 437 to 1,439 s each on 16 vCPUs (AMD EPYC, Intel Xeon).", "LDA relaxation in VASP, 3 runs (24 atoms): 153 to 323 s each on 16 vCPUs (AMD EPYC, Intel Xeon).", "LDA forces on displaced atoms in VASP, 6 runs (24 atoms): 87 to 1,006 s each on 16 vCPUs (AMD EPYC, Intel Xeon).", "r²SCAN+rVV10 relaxation under constant forces in VASP, 3 runs (24 atoms): 1,067 to 1,960 s each on 16 vCPUs (AMD EPYC).", "r²SCAN+rVV10 levels on a fine mesh in VASP (24 atoms): 460 s on 16 vCPUs (Intel Xeon).", "PBEsol relaxation under constant forces in VASP, 2 runs (24 atoms): 397 to 545 s each on 16 vCPUs (AMD EPYC).", "PBEsol levels on a fine mesh in VASP, 4 runs (24 atoms): 231 to 296 s each on 16 vCPUs (AMD EPYC, Intel Xeon).", "LDA permittivity and Born charges by perturbation theory in VASP (24 atoms): 844 s on 16 vCPUs (AMD EPYC).", "LDA relaxation under constant forces in VASP, 2 runs (24 atoms): 322 to 331 s each on 16 vCPUs (AMD EPYC).", "LDA levels on a fine mesh in VASP (24 atoms): 212 s on 16 vCPUs (AMD EPYC).", "HSE06 single point in VASP, 3 runs (24 atoms): 591 to 808 s each on 32 vCPUs (AMD EPYC).", "dielectric-dependent hybrid single point in VASP (24 atoms): 535 s on 32 vCPUs (AMD EPYC)."]}